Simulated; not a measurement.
{"formula": "Pd6Ge2Si", "space_group": "P-62m", "property": "relaxed structure and formation energy", "method": {"name": "r²SCAN", "program": "dft", "known_error": "On alloys and other crystals with few anions or none in our tests, it missed measured formation enthalpies by 0.05 eV per atom and volumes by 1.5% on average. Its competing phases and elements may have used any of our builds. Put on one zero, their energies agreed within 0.13 meV per atom in nine of ten, but about one magnetic run in fifty ended in another state."}, "notes": ["A learned potential took the relaxation's first steps, and DFT finished it. No distortion of lower symmetry was looked for, except any that an order of spins or orbitals brings, so the crystal may be unstable against one.", "The hull is built from a list of measured and predicted phases of these elements, in the same method. Most of those were relaxed by a learned potential and then loosely by DFT, which in a few left the potential's cell as it was.", "In our tests the cohesive energies of 22 transition metals missed by 0.4 eV per atom on average, and a compound carries its elements' errors in proportion.", "The states at the Fermi level are averaged over about 0.1 eV.", "A label such as Pd1 counts that element's sites, in the structure's order.", "The formation energy is relative to fcc Pd (ferromagnetic in r²SCAN, unlike the real metal; the moments lower that metal by about 10 meV per Pd atom), diamond Ge and diamond Si.", "Our list of phases has no other structure of this formula, so none was compared."], "values": {"formation_energy_eV_per_atom": -0.596, "energy_above_hull_meV_per_atom": 0, "cohesive_energy_eV_per_atom": 4.71, "band_gap_eV": 0.0, "states_at_fermi_level_per_eV_per_atom": 0.21, "unenhanced_sommerfeld_coefficient_mJ_per_K2_per_mol_of_atoms": 0.5, "density_g_per_cm3": 10.2, "volume_Å3_per_atom": 14.69, "magnetic_order": "none", "dimensions_of_bonding": 3, "is_polar": false, "nearest_neighbours_Å": {"Pd–Si": 2.44, "Pd–Ge": 2.49}, "neighbours": {"Pd1": "2 Si at 2.44 Å, 2 Ge at 2.49 Å and 8 Pd (4 at 2.87, 2 at 2.91 and 2 at 2.95 Å)", "Pd2": "1 Si at 2.58 Å, 4 Ge at 2.69 Å and 6 Pd (4 at 2.87 and 2 at 2.91 Å)", "Ge": "9 Pd (3 at 2.49 and 6 at 2.69 Å)", "Si": "9 Pd (6 at 2.44 and 3 at 2.58 Å) [tricapped trigonal prism]"}, "shortest_distances_of_other_pairs_Å": {"Ge–Ge": 3.49, "Si–Si": 3.49}, "lowest_mixture_of_other_formulas": [{"formula": "Pd4GeSi", "space_group": "Pnma", "share_of_atoms": 0.667, "formation_energy_eV_per_atom": -0.618, "structure_is_from": "Alexandria"}, {"formula": "Pd2Ge", "space_group": "P-62m", "share_of_atoms": 0.333, "formation_energy_eV_per_atom": -0.522, "structure_is_from": "the Materials Project"}], "energy_above_that_mixture_meV_per_atom": -10}, "structure": {"cell": {"a": 6.614, "c": 3.489}, "sites": [["Pd", "3f", 0.2578, 0, 0], ["Pd", "3g", 0.6094, 0, 0.5], ["Ge", "2c", "1/3", "2/3", 0], ["Si", "1b", 0, 0, 0.5]], "relaxed_in": "r²SCAN", "before_relaxation": {"source": "a calculated one from the Open Quantum Materials Database", "space_group": "P-62m", "cell": {"a": 6.693, "c": 3.499}, "sites": [["Pd", "3f", 0.2583, 0, 0], ["Pd", "3g", 0.6093, 0, 0.5], ["Ge", "2c", "1/3", "2/3", 0], ["Si", "1b", 0, 0, 0.5]]}}, "notes_on_the_results": {"notes": ["The relaxed crystal is itself among the listed phases, one from OQMD.", "No lower state came from starting with parallel spins.", "Its electrons could fill whole bands, but these overlap the next by at least 1.80 eV."]}, "run_times": {"relaxation_and_ground_state": ["The learned potential PET-MAD, first guess at the structure, which DFT may not use (9 atoms): 13 s on 4 vCPUs (AMD EPYC).", "r²SCAN single point, 5 runs (9 atoms): from 9 s (270 k-points, light settings) to 23 s (270 k-points, spin-polarised, light settings) on 4 vCPUs (AMD EPYC), summing to 83 s.", "r²SCAN relaxation (9 atoms, 396 k-points, 5 steps): 25 s on 4 vCPUs (AMD EPYC).", "r²SCAN relaxation (9 atoms, 896 k-points, 5 steps): 14 s on 16 vCPUs (AMD EPYC).", "r²SCAN single point with band energies (9 atoms, 396 k-points, bands at 158 k-points): 37 s on 4 vCPUs (AMD EPYC).", "Together these used 14 vCPU-minutes."]}}